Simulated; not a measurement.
{"formula": "BaCaZnF6", "space_group": "Imma", "property": "orbital make-up of the electronic states", "method": {"name": "r²SCAN, with Löwdin's projections of the states", "program": "our DFT code", "known_error": "In our tests on 61 crystals, our DFT code and VASP agreed within 0.05 eV on a centre and 1 point on a share nine times in ten, but another choice of orbitals often changes a share by 10 to 60% of itself, and typically moves a centre by 0.1 eV, or by 0.3 for an early metal's d and 0.7 for a metal's p."}, "notes": ["Our DFT code projects the states on free atoms' orbitals, made orthogonal by Löwdin's method, and our own script averages over energy, so counts and shares are approximate.", "A shell's centre is the mean energy of the middle 80% of its filled states, over all its element's atoms, and its marks are the means around their 10% and 90% points. Its count includes its share of the bonds, so a formally empty shell has one too.", "What a shell has below the lowest energy that is counted, as in the 2s bands of N, O and F, is left out, so its count can be short.", "In our tests against measurement (in arXiv:1505.05245 and arXiv:2007.11150), r²SCAN put the d states of Zn and Cd 1.6 to 3.2 eV too high.", "Energies are from the valence-band top, and states are counted down to −12 eV, or −17 for Ba 5p and Zn 3d. A shell may have gaps between its marks, so its centre is a mean and needn't be a level. Weight in a distant band can pull a mark far out, and the centre too.", "The shares of the highest filled and the lowest empty state are means over any states that are degenerate with them. Those within 0.3 eV can differ, since a flatter band nearby can outweigh that state.", "The empty d shells of Ba and Ca are projected on for the shares, and not for the counts.", "The d shells of Ba and Ca are wide enough to take in part of the neighbours' states, so their weight in the filled states can be too high.", "These states are calculated without spin–orbit coupling, which would split Ba 5p.", "The remaining notes are on the crystal's structure and ground state.", "The gap of a halide in r²SCAN is typically 25 to 35% too narrow, by our tests."], "caution": "Some of these results are doubtful; see the notes after them.", "values": {"filled_shells": {"Ba 5p": {"electrons_per_atom": 6.0, "centre_eV": -10.02, "lower_mark_eV": -10.1, "upper_mark_eV": -9.2}, "Zn 3d": {"electrons_per_atom": 10.0, "centre_eV": -3.02, "lower_mark_eV": -4.6, "upper_mark_eV": -0.8}, "F 2p": {"electrons_per_atom": 5.8, "centre_eV": -2.65, "lower_mark_eV": -4.5, "upper_mark_eV": -1.4}}, "shares_within_0.3_eV_of_the_valence_band_top_percent": {"F 2p": 63, "Zn 3d": 36, "the rest": 1}, "shares_within_0.3_eV_of_the_conduction_band_bottom_percent": {"Ba 5d": 7, "F 2p": 4, "the rest": 89}, "shares_of_the_highest_filled_state_percent": {"F 2p": 65, "Zn 3d": 34, "the rest": 1}, "shares_of_the_lowest_empty_state_percent": {"Ba 5d": 6, "F 2p": 3, "the rest": 91}}, "structure": {"cell": {"a": 7.146, "b": 7.309, "c": 10.106}, "sites": [["Ba", "4e", 0, 0.25, 0.5859], ["Ca", "4a", 0, 0, 0], ["Zn", "4c", 0.25, 0.25, 0.25], ["F", "4e", 0, 0.25, 0.1511], ["F", "4e", 0, 0.25, 0.8663], ["F", "16j", 0.201, 0.0568, 0.3845]], "relaxed_in": "r²SCAN", "starting_structure": "a calculated one from the Alexandria database"}, "ground_state": {"method": "r²SCAN", "program": "our DFT code", "energy_above_hull_meV_per_atom": 61, "magnetic_order": "none"}, "notes_on_the_results": {"notes": ["The highest energy at which Ba 5p holds most of the states is −9.76 eV, and the next band begins 4.15 eV above that.", "The rest of the states lies in shells that aren't named, such as most elements' outer s, or in no orbital, as between the atoms. At the conduction-band bottom it is so large that the named shells are a poor description. Most metals' empty p shells aren't projected on, so their neighbours' counts and shares take in part of that weight."]}, "run_times": {"this_property": ["Our DFT code, r²SCAN single point with density of states, 2 runs (18 atoms, 5×5×5 k-mesh, 11×11×11 k-mesh for the density of states): 30 to 31 s each on 16 vCPUs (AMD EPYC).", "Of these, the runs added for the analysis of the shells (methods run: r²SCAN) used 8.3 vCPU-minutes.", "Of these, the runs added for the analysis of the band edges (methods run: r²SCAN) used 8.0 vCPU-minutes.", "A calculation may also rest on runs that weren't added for it."]}}